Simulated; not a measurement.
{"material": "amorphous Al₂O₃", "defect": "interstitial F", "method": "These results are calculated by density functional theory, in the hybrid HSE06 unless a key names another functional. The film is modelled by 6 periodic cells, with no surface, which were chosen from 8 for a low energy and a wide gap. First the learned potential PET-MAD-S 1.6 quenched them from the melt at about 60 K/ps, with springs to keep hot anions from pairing. r²SCAN then aged each by keeping whichever of over 100 local disturbances lowered it, and r²SCAN+rVV10 relaxed it to zero stress. Plain r²SCAN then relaxed its atoms once more. Each site is a random hollow of a cell. The film only relaxes about the defect, and isn't melted or annealed with it, so an impurity that was there during growth may be bonded otherwise. The search can move the defect by a bond or more, and to another place at each charge. Our plane-wave PAW DFT code relaxed each charge at fixed volume and spin, first in r²SCAN (500 eV) from distorted starts and from the neighbouring charges' structures, and then in HSE06 (450 eV) from the best of those, at the k-point (¼, ¼, ¼), with Γ too for the band edges. Spin–orbit coupling and zero-point motion are left out. Charged cells have Kumagai and Oba's correction, and vertical levels that of Gake et al., both in our own code, with the film's dielectric constants from perturbation theory in r²SCAN, at Γ in one to three of its cells.", "known_error": "In our tests, mostly on vacancies, H and main-group guests in oxides and nitrides, a site's thermodynamic level in HSE06 moved by 0.05 eV in VASP at the same structures (root mean square), by 0.2 in a cell four times as large, and by 0.2 with 60% more starts, which moved a mean of six sites by 0.1. Most hardly moved, and a few by 1 eV or more. Those starts moved HSE06's vertical levels by 0.4 eV, and formation energies in both HSE06 and r²SCAN by 0.2, apart from two sites in Si₃N₄. Where we compared them, HSE06's gaps of such cells lay from about 1.5 eV under measured ones (SiO₂ and AlN) to about 1 over (Nb₂O₅), so whether a level near an edge is in a real film's gap isn't settled.", "check_against_measurements": "In HSE06, eleven vertical levels in amorphous oxides were 0.9 eV from measured absorption, photoemission and detrapping energies (root mean square), which misses our bar of 0.6, though an absorption also has the attraction that these leave out. The error in a change was 1.2 eV, against 2.1 for predicting none. HSE06's thermodynamic levels in two silicate glasses failed against redox potentials in melts: under 80% of pairs were in order, and changes were worse than predicting none. A melt compensates each charge and these cells don't, and the errors follow the defect's charge, by about 1 eV for each unit.", "definitions": "A level is the Fermi level at which two relaxed charges are equal in energy, whatever barrier lies between them. A vertical level keeps the atoms of its first charge, and has no attraction between electron and hole. Each method's edges are its own highest filled and lowest empty levels of the same cell with nothing added. They can be tail states, and they and the film's own traps can lie on the miscoordinated atoms that a fast quench leaves. U is the level at which a charge gains an electron less that at which it loses one. It is given only at sites where every carrier is on or beside the defect, so its mean needn't be the difference of the mean levels. A carrier counts as spread if under about half of it lies in a sphere of 15 atoms' volume. So small a cell can't hold a shallow, hydrogen-like state. A state with no unpaired electron is spin-restricted. Each method has its own state of each charge, which is the lowest that it found, except that one with a spread carrier has to be 0.7 eV lower to count, and one with a carrier trapped elsewhere 0.5 eV. Charges that weren't tried can be lower, as the film itself can trap further carriers. A bond is any contact within 0.45 Å of the covalent radii's sum that no third atom bridges at over 80°. Formation energies have the Fermi level at the method's own valence edge, and exchange atoms with F₂ molecules. They leave out what the glass itself gained, where undoing the defect shows a gain. An atom's spin or share is that in its Voronoi cell.", "charges_tried": ["0", "−1"], "site": "4 of 6", "place_angstrom": [4.21, 1.37, 5.39], "the_host_cells_atoms_by_number_of_bonds_in_r2scan": {"Al": {"4": 21, "5": 19, "6": 4}, "O": {"2": 3, "3": 55, "4": 8}}, "structure_before_relaxing_made_from_the_r2scan_host": {"lattice_angstrom": [[10.424, -0.027, -0.093], [-0.027, 10.313, 0.183], [-0.093, 0.183, 10.787]], "positions_angstrom": {"Al1": [9.85, 7.89, 7.23], "Al2": [8.38, 10.27, 3.46], "Al3": [8.18, 6.14, 5.24], "Al4": [0.93, 5.05, 7.98], "Al5": [5.69, 5.9, 3.45], "Al6": [1.79, 2.8, 6.66], "Al7": [2.08, 7.62, 9.2], "Al8": [0.08, 8.21, 1.06], "Al9": [9.79, 3.28, 1.02], "Al10": [8.71, 2.98, 4.95], "Al11": [10.12, 2.55, 9.22], "Al12": [8.47, 6.77, 2.45], "Al13": [10.08, 0.54, 0.66], "Al14": [3.24, 4.98, 10.33], "Al15": [7.33, 9.26, 1.21], "Al16": [2.07, 2.69, 1.3], "Al17": [3.7, 8.1, 3.71], "Al18": [0.57, 10.31, 8.27], "Al19": [4.55, 8.71, 7.82], "Al20": [1.11, 3.77, 4.0], "Al21": [7.0, 4.53, 1.14], "Al22": [7.27, 2.22, 7.83], "Al23": [0.56, 6.94, 4.16], "Al24": [3.09, 0.66, 7.78], "Al25": [1.94, 8.87, 6.0], "Al26": [5.42, 0.74, 9.89], "Al27": [2.8, 9.81, 0.2], "Al28": [8.32, 0.25, 6.35], "Al29": [4.83, 7.76, 10.85], "Al30": [5.78, 5.76, 9.36], "Al31": [1.36, 9.85, 2.83], "Al32": [8.49, 5.01, 8.98], "Al33": [4.83, 2.98, 2.82], "Al34": [5.96, 4.3, 5.68], "Al35": [7.58, 2.14, 2.01], "Al36": [8.29, 9.9, 9.42], "Al37": [4.92, 10.07, 2.38], "Al38": [0.58, 5.84, 0.12], "Al39": [6.44, 8.54, 5.09], "Al40": [7.16, 7.53, 7.83], "Al41": [3.32, 6.19, 6.44], "Al42": [2.79, 5.4, 2.52], "Al43": [4.75, 3.17, 8.2], "Al44": [2.83, 1.24, 3.98], "O45": [5.56, 4.17, 3.92], "O46": [1.97, 10.01, 4.57], "O47": [4.52, 1.31, 3.33], "O48": [7.72, 4.46, 5.35], "O49": [6.88, 5.97, 2.14], "O50": [10.33, 3.52, 5.09], "O51": [4.58, 10.24, 8.76], "O52": [5.96, 8.41, 6.79], "O53": [3.22, 9.2, 2.4], "O54": [8.24, 1.85, 3.64], "O55": [3.39, 2.39, 7.51], "O56": [9.81, 0.73, 9.14], "O57": [4.82, 5.53, 5.99], "O58": [9.09, 9.28, 0.43], "O59": [5.7, 8.5, 1.32], "O60": [8.51, 8.28, 8.72], "O61": [3.24, 8.37, 10.4], "O62": [0.69, 3.5, 2.28], "O63": [7.19, 5.14, 10.3], "O64": [3.4, 7.29, 7.88], "O65": [0.7, 7.7, 10.39], "O66": [2.95, 3.34, 10.73], "O67": [8.33, 1.98, 6.3], "O68": [3.35, 9.64, 6.79], "O69": [8.52, 3.22, 8.68], "O70": [0.81, 8.07, 2.81], "O71": [9.85, 5.92, 7.98], "O72": [3.28, 3.71, 2.51], "O73": [7.43, 0.41, 7.87], "O74": [9.67, 6.57, 1.18], "O75": [8.33, 7.39, 6.39], "O76": [7.07, 5.76, 8.03], "O77": [0.75, 3.31, 8.11], "O78": [4.43, 4.73, 8.86], "O79": [4.77, 5.8, 0.14], "O80": [2.07, 4.93, 6.65], "O81": [6.86, 10.19, 10.44], "O82": [9.73, 9.74, 6.96], "O83": [2.08, 0.24, 9.22], "O84": [9.32, 6.28, 3.92], "O85": [8.41, 3.87, 1.92], "O86": [2.13, 5.55, 0.95], "O87": [8.74, 1.76, 0.73], "O88": [8.11, 8.49, 2.66], "O89": [1.13, 9.77, 0.95], "O90": [5.97, 3.09, 6.9], "O91": [7.7, 9.79, 5.05], "O92": [1.84, 5.76, 9.33], "O93": [1.09, 8.53, 7.98], "O94": [2.3, 2.68, 4.87], "O95": [6.9, 0.36, 2.12], "O96": [0.58, 2.12, 0.19], "O97": [2.08, 1.26, 2.37], "O98": [9.89, 4.59, 10.34], "O99": [0.5, 7.74, 5.73], "O100": [5.18, 9.02, 3.98], "O101": [2.96, 7.53, 5.2], "O102": [1.43, 1.04, 6.93], "O103": [5.89, 2.27, 9.2], "O104": [5.72, 7.63, 9.23], "O105": [1.58, 5.5, 3.81], "O106": [10.02, 0.15, 2.51], "O107": [4.37, 0.39, 0.47], "O108": [6.69, 6.85, 4.54], "O109": [6.06, 3.04, 1.57], "O110": [4.11, 6.49, 2.99], "F111": [4.21, 1.37, 5.39]}}, "gap_in_hse06_ev": 5.44, "gap_in_r2scan_ev": 4.34, "levels": [{"charges": "0/−1", "above_valence_edge_in_hse06_ev": 0.87, "below_conduction_edge_in_hse06_ev": 4.57, "above_valence_edge_in_r2scan_ev": 0.2, "notes_on_hse06": ["Here the spin changes on the atoms beside the F, and hardly on the F itself."]}], "vertical_levels": [{"from_charge": "0", "to_charge": "−1", "above_valence_edge_in_hse06_ev": 2.82, "below_conduction_edge_in_hse06_ev": 2.62}], "states_in_hse06": [{"charge": "0", "unpaired_electrons": 1, "carriers": "on or beside the defect", "lowest_of_the_charges_tried_at_fermi_levels": "below 0.87 eV", "formation_energy_in_hse06_ev": -1.07, "formation_energy_in_r2scan_ev": -1.47, "bonds_of_the_added_F": "Al at 1.82, Al at 2.05 Å", "atoms_with_most_spin": [{"atom": "O68", "spin": 0.58, "from_the_added_atom_angstrom": 2.3, "bonds": "Al at 1.81, Al at 1.87, Al at 1.92 Å"}, {"atom": "O64", "spin": 0.35, "from_the_added_atom_angstrom": 4.4, "bonds": "Al at 1.85, Al at 1.88, Al at 1.94 Å"}], "unpaired_electrons_tried_in_either_method": [1], "starts": {"HSE06": 1, "r²SCAN": 14}, "largest_force_ev_per_angstrom": 0.024, "relaxed_positions_of_atoms_that_moved_over_0.15_angstrom": {"Al19": [4.67, 8.62, 7.97], "Al24": [3.16, 0.67, 7.63], "Al25": [1.83, 8.74, 5.95], "Al44": [2.97, 1.19, 4.22], "O55": [3.33, 2.46, 7.69], "O68": [3.24, 9.27, 6.95], "O97": [2.11, 1.28, 2.53], "F111": [3.92, 0.91, 5.75]}}, {"charge": "−1", "unpaired_electrons": 0, "lowest_of_the_charges_tried_at_fermi_levels": "above 0.87 eV", "formation_energy_in_hse06_ev": -0.2, "formation_energy_in_r2scan_ev": -1.27, "correction_included_in_hse06_ev": 0.16, "bonds_of_the_added_F": "Al at 1.77, Al at 2.17 Å", "unpaired_electrons_tried_in_either_method": [0], "starts": {"HSE06": 1, "r²SCAN": 9}, "largest_force_ev_per_angstrom": 0.032, "relaxed_positions_of_atoms_that_moved_over_0.15_angstrom": {"Al24": [3.18, 0.66, 7.57], "Al44": [2.97, 1.23, 4.19], "O47": [4.56, 1.31, 3.14], "O50": [10.2, 3.66, 4.99], "O55": [3.34, 2.45, 7.67], "O64": [3.4, 7.15, 7.93], "O68": [3.2, 9.4, 6.94], "F111": [4.01, 1.12, 5.62]}}]}